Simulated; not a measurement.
{"formula": "Sr3AsP", "space_group": "P2_1/c", "property": "effective masses", "method": {"name": "r²SCAN+rVV10 without spin–orbit coupling or phonons, as the bare bands' conductivity masses, averaged over each edge's carriers at 300 K", "program": "The DFT code and BoltzTraP2 26.3.1", "known_error": "In our tests against HSE06 with spin–orbit coupling, r²SCAN's mean masses were 8% off for the electrons of 12 semiconductors and 13% off for the holes of nine, which were mostly too light."}, "notes": ["A carrier's mass is the harmonic mean over directions.", "The distance to the next band is the least at one k-point, among the states within 0.1 eV of the edge."], "caution": "The crystal's structure or ground state is in some doubt; see the notes after the results.", "structure": {"cell": {"a": 8.875, "b": 8.351, "c": 8.576, "beta": 98.25}, "sites": [["Sr", "4e", 0.0609, 0.009, 0.2241], ["Sr", "4e", 0.2775, 0.1129, 0.5882], ["Sr", "4e", 0.3754, 0.6969, 0.4965], ["As", "4e", 0.4166, 0.0727, 0.2639], ["P", "4e", 0.0557, 0.7196, 0.0117]], "relaxed_in": "r²SCAN+rVV10", "starting_structure": "a calculated one from the Alexandria database"}, "values": {"electron_mass_mₑ": 0.26, "electron_masses_by_direction_mₑ": {"along b": 0.34, "across that direction": 0.23}, "electron_density_of_states_mass_mₑ": 0.25, "effective_density_of_conduction_states_at_300_K_per_cm3": 3e+18, "conduction_bottom_at": "Γ", "distance_to_the_next_conduction_band_eV": 0.33, "hole_mass_mₑ": 2.0, "hole_masses_by_direction_mₑ": {"along b": 1.2, "at 2° from c": 1.6, "at 2° from the normal to the bc plane": 22}, "hole_density_of_states_mass_mₑ": 3.8, "effective_density_of_valence_states_at_300_K_per_cm3": 1.9e+20, "valence_top_at": "Γ", "distance_to_the_next_valence_band_eV": 0.0}, "ground_state": {"method": "r²SCAN+rVV10", "program": "dft", "energy_above_hull_meV_per_atom": 30, "magnetic_order": "none"}, "notes_on_the_results": {"notes": ["The remaining notes are on the crystal's structure and ground state.", "At its size, the gap in r²SCAN+rVV10 is typically 20 to 40% too narrow, by our tests, and can be under half the real one."]}, "run_times": {"this_property": ["r²SCAN+rVV10 single point with band energies, 6 runs (20 atoms, 36 k-points): from 24 s (bands at 32 k-points) to 53 s (bands at 320 k-points) on 16 vCPUs (AMD EPYC), summing to 4.1 min.", "BoltzTraP2, band interpolation and Boltzmann transport (20 atoms, 6 bands, 677 irreducible k-points): 14 s on 4 vCPUs (AMD EPYC).", "Together these used 67 vCPU-minutes."]}}